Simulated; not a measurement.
{"title": "I* + H* → HI(g), at facing atoms of two dimer rows (Si–I and Si–H) on otherwise H-covered Si(001)-2×1", "sort": "recombinative desorption", "process": "epitaxy on Si from the vapour, or its doping, pretreatment or contamination", "equation": "I* + H* → HI(g)", "surface": "H-covered Si(001)-2×1: rows of dimers, eight to a cell. Each dangling bond bears H, except at the reacting site. The site is facing atoms of two dimer rows (Si and Si), of which the first bears I and the second H. In the equation, * marks a group on the surface.", "series": [{"series": "recombinative desorption, as the reaction changes (crystal: Si; face: (001)-2×1; cover of the other sites: H; site: facing atoms of two dimer rows)", "what_changes": "the reaction", "here": "I* + H* → HI(g), at facing atoms of two dimer rows (Si–I and Si–H)"}, {"series": "recombinative desorption, as the site changes (reaction: I* + H* → HI(g); crystal: Si; face: (001)-2×1; cover of the other sites: H)", "what_changes": "the site", "here": "at facing atoms of two dimer rows (Si–I and Si–H)"}, {"series": "recombinative desorption, as the cover of the other sites changes (reaction: I* + H* → HI(g); crystal: Si; face: (001)-2×1; at facing atoms of two dimer rows (Si–I and Si–H))", "what_changes": "the cover of the other sites", "here": "H"}, {"series": "recombinative desorption, as the crystal changes (reaction: I* + H* → HI(g); face: (001)-2×1; cover of the other sites: H; site: facing atoms of two dimer rows)", "what_changes": "the crystal", "here": "Si, at facing atoms of two dimer rows (Si–I and Si–H)"}, {"series": "recombinative desorption, as the site's atoms change (reaction: I* + H* → HI(g); crystal: Si; face: (001)-2×1; cover of the other sites: H; site: facing atoms of two dimer rows)", "what_changes": "the site's atoms", "here": "at facing atoms of two dimer rows (Si–I and Si–H)"}], "method": {"slab": "The slab has 7 atomic layers, and was built at the bulk's r²SCAN+rVV10 lattice constants. Its lowest two layers are held, as is the underside's ending of H. The top's reconstruction and cover were chosen, and weren't tested against others. For this record DFT relaxed all but the 64 held atoms of the slab's 160 (Si₁₁₂H₄₇I), in a periodic cell of 15.37 by 15.37 Å at 90° (2.36 nm²) that is 25 Å high. Any DFT that went into making the slab beforehand, as for its lattice constants, was done in our DFT code, another plane-wave PAW code.", "dft": "Plane-wave PAW DFT in VASP 6.6.1, with a cutoff of 500 eV, the single k-point (0.25, 0.25), Gaussian smearing of 0.02 eV and a dipole correction. Each gas is one molecule in a box, at the same cutoff. The PAW datasets are VASP's H_GW, I and Si, whose projectors are applied in real space on slabs. Structures were converged on r²SCAN+rVV10's own forces, to 0.03 eV/Å unless a doubt says otherwise, by our optimiser, in which a learned potential only chooses the next point. Each energy is then a single point from a fresh start, with its total moment held at a whole number. Where a closed shell on a slab had orbitals that polarise easily, or a narrow gap, a start with opposed moments was tried too, and a triplet if that won, if the gap was narrow or, in r²SCAN+rVV10, if one atom had filled and empty levels close together. A molecule with a small gap was tried at other total moments. Other methods began from r²SCAN+rVV10's moments, and on a slab kept an open shell's total. The lowest state is given, and that search can miss a lower one. The values in HSE06-D3(BJ), rev-vdW-DF2 and RPBE are such single points on r²SCAN+rVV10's structures, and not those methods' own minima or saddles. RPBE has no dispersion term, so can put a state that dispersion binds, as it does a large adsorbed molecule, far too high. Short launches in RPBE start each run, seed its spins, and print the charges of r²SCAN+rVV10's orbitals, which they then hold still. Their energies and forces, of which VASP can warn, aren't used.", "search": "Paths were searched with the potential PET-MAD (PET-MAD-S 1.6, learned from r²SCAN without spin), with D3(BJ) added. From 1 choice of reacting atoms it relaxed 80 poses with the bonds half made, tried to climb from 1 of them to saddles, and drove the bonds from 10 other starts, and found 10 paths, repeats included. A path, or another reaction altogether, may exist.", "zero_point_terms": "They are harmonic, from the vibrations of 12 atoms at and around the reacting bonds, with all the others held. Each is for r²SCAN+rVV10's own states, and needn't suit a method whose value is between others. DFT's are from central differences of 0.03 Å, which soften the turning of an X–H, so that a free H₂'s or HF's reads up to about 200i cm⁻¹. "}, "known_errors": ["This sort of step missed our check against measurements. Against 6 measured barriers to the desorption of H₂ from Si, Ge and diamond, and of HCl and HBr from Ge, with zero-point terms added and the lowest of our mechanisms for each, r²SCAN+rVV10 was off by 0.33 eV on average (15% of their mean size), and too high in 4. On the same structures the error was 0.34 eV (15%) in HSE06-D3(BJ), 0.43 eV (19%) in rev-vdW-DF2, 0.49 eV (21%) in RPBE. Of 8 differences over 0.3 eV between those cases, r²SCAN+rVV10 had the right sign in 8, and was off by 0.63 eV (39%) on average. Most of the references rest on desorption peaks with an assumed prefactor, and are uncertain by about 15%. The largest misses, on diamond, are each for one mechanism. These checks, and any counts of repeated searches, are from calculations in our DFT code, another code. On our DFT code's structures for 81 cases, VASP's barriers and energies differed from that code's by a mean 0.016 eV in r²SCAN+rVV10 (1.4% of their mean size), by 0.009 eV or less in HSE06-D3(BJ) and RPBE (under 1%), and by 0.031 eV in rev-vdW-DF2 (3%). In the 38 quickest of 64 cases that were repeated whole, r²SCAN+rVV10's values differed by a median 0.013 eV (1%). But three of those searches ended with another path or site, and had values up to fourfold, or 1.5 eV, apart.", "In 94 random steps of this kind, a second search with two to four times the tries found a path more than 0.1 eV lower, or one with no barrier, in 6, where barriers averaged 1.0 eV. Six slower ones hadn't ended, and neither search can find a mechanism that wasn't among its routes.", "In our DFT code, a finer k-mesh moved barriers and reaction energies by under 0.01 eV on average (under 1%), and by 0.17 eV at most.", "Energies are electronic ones, extrapolated to no smearing, with no zero-point, thermal or entropy terms and no spin–orbit coupling. They hold for this slab and coverage, and the slab's size wasn't varied for this case."], "reacting_bonds": {"where_the_product's_search_began": "the two groups join and leave", "bonds_to_form": ["I159–H160"], "bonds_to_break": ["Si10–H160"], "bonds_free_to_break_or_stay": ["Si11–I159"]}, "outcome": "No path for this step was found, so the barrier is unknown. One search ended thus: “The search hadn't ended after 98 DFT calculations.” The product is the lowest that a separate search with the potential found, relaxed by DFT.", "values": [{"quantity": "barrier", "definition": "No path was found.", "eV": null}, {"quantity": "reaction energy", "definition": "The energy of the products apart less that of the surface before the step. It's negative where the step releases energy. The surface after is the lowest of 3 relaxed forms.", "eV": {"r²SCAN+rVV10": 3.3, "HSE06-D3(BJ)": 3.41, "rev-vdW-DF2": 3.3, "RPBE": 2.82}, "agreement": "The slab's 3 methods with dispersion agree on the sign, and span 0.11 eV, or 3% of r²SCAN+rVV10's value. RPBE, without dispersion, has the same sign as r²SCAN+rVV10.", "zero_point_term_to_add_eV": {"r²SCAN+rVV10": -0.09}}], "notes": ["HSE06-D3(BJ)'s exact exchange is on VASP's coarser grid (PRECFOCK = Fast). "], "states": {"about": "All of these are r²SCAN+rVV10's, unless a key names another method. An atom's number is its place in the cell, and a bonded neighbour is any atom within about 1.3 times the sum of the covalent radii, which at a saddle can be a mere contact. Energies count from the surface before the step, with any arriving gas far away. Stiff vibrations are the harmonic ones above 1300 cm⁻¹, of the atoms around the reacting bonds alone. An atom's moment is that within its Voronoi cell. A slab's gap and edges are those of the whole thin slab at its k-points, surface states and underside included, so they aren't the material's own. Those points omit Γ, so they can overstate even the slab's gap, and serve only to compare states. Where a molecule has no bound empty level, its LUMO is a state of its box. The dipole is the whole cell's, and is positive where its positive end is on top. Bader's charges are left out where their basins were doubtful, and on a slab with covalent bonds between like atoms, where their signs can mislead. Hirshfeld's are on another scale, and are usually several times smaller. ", "in_order": [{"state": "the surface before the step", "is": "a minimum", "energy_eV": 0.0, "lengths_Å": {"I159–H160": 3.89, "Si10–H160": 1.49, "Si11–I159": 2.48}, "stiff_vibrations_per_cm": [2156, 2164, 2166], "bonded_neighbours_Å": {"Si10": "H160 1.49, Si26 2.36, Si22 2.36, Si9 2.41", "Si11": "Si27 2.35, Si23 2.35, Si12 2.41, I159 2.48", "I159": "Si11 2.48", "H160": "Si10 1.49"}, "hirshfeld_charges_e": {"Si10": 0.07, "Si11": 0.05, "I159": -0.06, "H160": -0.07}, "gap_eV": {"r²SCAN+rVV10": 1.96, "HSE06-D3(BJ)": 2.39}, "band_edges_from_the_vacuum_eV": {"r²SCAN+rVV10": {"highest_filled": -5.47, "lowest_empty": -3.51}, "HSE06-D3(BJ)": {"highest_filled": -5.72, "lowest_empty": -3.33}}, "dipole_e_Å": 0.08}, {"state": "the surface after the step", "is": "a minimum", "stiff_vibrations_per_cm": [2157, 2160], "bonded_neighbours_Å": {"Si10": "Si26 2.34, Si22 2.34, Si9 2.40", "Si11": "Si23 2.34, Si27 2.34, Si12 2.40"}, "hirshfeld_charges_e": {"Si10": 0.01, "Si11": 0.01}, "moments_muB": {"cell": 0.0, "Si11": -0.67, "Si10": 0.67}, "gap_eV": {"r²SCAN+rVV10": 1.22, "HSE06-D3(BJ)": 1.56}, "band_edges_from_the_vacuum_eV": {"r²SCAN+rVV10": {"highest_filled": -5.13, "lowest_empty": -3.91}, "HSE06-D3(BJ)": {"highest_filled": -5.31, "lowest_empty": -3.75}}, "dipole_e_Å": 0.19}, {"state": "the leaving gas", "is": "a molecule of HI", "lengths_Å": {"I159–H160": 1.61}, "stiff_vibrations_per_cm": [2343], "bonded_neighbours_Å": {"I159": "H160 1.61", "H160": "I159 1.61"}, "hirshfeld_charges_e": {"I159": -0.04, "H160": 0.04}, "homo_lumo_gap_eV": {"r²SCAN+rVV10": 5.6, "HSE06-D3(BJ)": 6.19}}]}, "structures": {"about": "Positions in Å of the reacting groups and the atoms that hold them, with the vacuum along +z. The slab is periodic in its plane, so two bonded atoms may be printed a cell apart. The minima and saddles are r²SCAN+rVV10's.", "the surface before the step": "Si9 0.72 7.69 14.98; Si10 3.12 7.69 14.99; Si11 8.41 7.69 14.93; Si12 10.82 7.69 14.98; Si22 3.73 5.77 13.76; Si23 7.79 5.75 13.74; Si26 3.73 9.61 13.77; Si27 7.79 9.62 13.74; I159 7.45 7.69 17.21; H160 3.65 7.69 16.38", "the surface after the step": "Si9 0.71 7.69 14.97; Si10 3.10 7.69 14.92; Si11 8.42 7.69 14.93; Si12 10.82 7.69 14.98; Si22 3.74 5.76 13.76; Si23 7.79 5.76 13.76; Si26 3.74 9.62 13.76; Si27 7.79 9.62 13.76"}, "run_times": ["relaxations with the learned potential PET-MAD and D3(BJ) (160 atoms): 29 s on 8 vCPUs (AMD EPYC).", "search for the step's paths with the learned potential PET-MAD and D3(BJ) (160 atoms): 1,141 s on 16 vCPUs (AMD EPYC).", "r²SCAN+rVV10 relaxation in VASP, with the learned potential PET-MAD choosing the steps, 6 runs (158 to 160 atoms): 1,018 to 3,096 s each on 32 vCPUs (AMD EPYC, Intel Xeon).", "r²SCAN+rVV10 single point in VASP, after a rough start in RPBE, 7 runs (158 to 160 atoms): 589 to 5,830 s each on 32 vCPUs (AMD EPYC, Intel Xeon).", "r²SCAN+rVV10 search for saddles and their ends in VASP, with the learned potential PET-MAD choosing the steps (160 atoms): 86,795 s on 32 vCPUs (AMD EPYC).", "search for the lowest product with the learned potential PET-MAD and D3(BJ) (160 atoms): 129 s on 16 vCPUs (AMD EPYC).", "r²SCAN+rVV10 relaxation of a molecule in VASP, with the learned potential PET-MAD choosing the steps (2 atoms): 45 s on 8 vCPUs (Intel Xeon).", "r²SCAN+rVV10 single point of a molecule in VASP, after a rough start in RPBE (2 atoms): 103 s on 8 vCPUs (AMD EPYC).", "rev-vdW-DF2 single point of a molecule in VASP, after a rough start in RPBE (2 atoms): 36 s on 8 vCPUs (Intel Xeon).", "RPBE single point of a molecule in VASP, after a rough start in RPBE (2 atoms): 16 s on 8 vCPUs (Intel Xeon).", "HSE06-D3(BJ) single point of a molecule in VASP, after a rough start in RPBE (2 atoms): 29 s on 8 vCPUs (AMD EPYC).", "rev-vdW-DF2 single point in VASP, after a rough start in RPBE, 2 runs (158 to 160 atoms): 461 to 795 s each on 16 vCPUs (Intel Xeon).", "RPBE single point in VASP, after a rough start in RPBE, 2 runs (158 to 160 atoms): 303 to 690 s each on 16 vCPUs (Intel Xeon).", "HSE06-D3(BJ) single point in VASP, after a rough start in RPBE, 2 runs (158 to 160 atoms): 2,631 to 2,770 s each on 32 vCPUs (AMD EPYC).", "r²SCAN+rVV10 force constants by finite differences in VASP, 2 runs (158 to 160 atoms): 11,738 to 12,299 s each on 32 vCPUs (AMD EPYC, Intel Xeon).", "r²SCAN+rVV10 force constants by finite differences in VASP (2 atoms): 332 s on 8 vCPUs (AMD EPYC)."]}